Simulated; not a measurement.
{"formula": "Hf6CoGa2", "space_group": "P-62m", "property": "a calculation that gave no result", "of": {"calculation": "magnetocrystalline anisotropy", "settings": {"functional": "r2SCAN", "self-consistent": false}}, "method": {"name": "magnetocrystalline anisotropy, for the crystal as relaxed in r²SCAN", "program": "dft"}, "notes": ["The remaining notes are on the crystal's structure and ground state.", "r²SCAN puts the magnetic metals Cr, Fe and Co too low in energy beside many of their compounds, so one that has been made can seem unstable, most of all where that element is among its competing phases."], "caution": "The crystal's structure or ground state is in some doubt; see the notes after the results.", "structure": {"cell": {"a": 7.724, "c": 3.323}, "sites": [["Hf", "3f", 0.4011, 0, 0], ["Hf", "3g", 0.7514, 0, 0.5], ["Co", "1a", 0, 0, 0], ["Ga", "2d", "1/3", "2/3", 0.5]], "relaxed_in": "r²SCAN", "starting_structure": "a calculated one from the Materials Project"}, "ground_state": {"method": "r²SCAN", "program": "dft", "energy_above_hull_meV_per_atom": 11, "magnetic_order": "ferromagnetic", "kind_of_order_is_decided_in_this_method": false}, "notes_on_the_results": {"notes": ["The anisotropy is not settled, since the spins' response to spin–orbit coupling could not be solved.", "The remaining notes are on the crystal's structure and ground state.", "The magnetic order is undecided, since the lowest states are too close to rank with confidence. DFT often gives a metal weak moments that the real one lacks, so this one's may not be real.", "The moments vanish in a run with spin–orbit coupling, so the magnetic order that is given may exist only without it."]}, "run_times": {"this_calculation": ["r²SCAN single point with force-theorem magnetic anisotropy, stopped by an error (9 atoms, 275 k-points, spin-polarised): 58 s on 16 vCPUs (AMD EPYC)."]}}